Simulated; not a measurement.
{"formula": "Cd3TeS2", "space_group": "Fdd2", "property": "self-trapping of a carrier as a small polaron", "of": {"carrier": "electron"}, "method": {"name": "r²SCAN+rVV10 supercell at one k-point, searched from several distortions in PBEsol, with the carrier's self-interaction avoided by taking its energy from an orbital of the distorted, neutral cell and its forces from a run with a twentieth of it", "program": "VASP 6.6.1, with our DFT code for the permittivities", "known_error": "In 34 cases in oxides and halides, of which only three were free holes, it agreed with measurement on whether a carrier traps itself."}, "notes": ["A starting distortion around a single atom was calculated for Cd, and for no other element.", "Only a few of the crystal's bonds and sites were distorted, so a trap elsewhere isn't ruled out.", "The values leave out spin–orbit coupling.", "The remaining notes are on the crystal's structure and ground state.", "Without spin–orbit coupling, a narrow gap in r²SCAN+rVV10 of a compound of Sb, Te, Hg or Tl can be too wide as well as too narrow."], "values": {"trapping_energy_eV": 0.0}, "structure": {"cell": {"a": 8.579, "b": 25.74, "c": 12.114}, "sites": [["Cd", "16b", 0.0005, 0.2406, 0], ["Cd", "16b", 0.0184, 0.4186, 0.5164], ["Cd", "16b", 0.0182, 0.0783, 0.511], ["Te", "16b", 0.0017, 0.3295, 0.1331], ["S", "8a", 0, 0, 0.1355], ["S", "8a", 0, 0, 0.6361], ["S", "16b", 0.0006, 0.164, 0.1334]], "relaxed_in": "r²SCAN+rVV10", "starting_structure": "a calculated one from the Alexandria database"}, "ground_state": {"method": "r²SCAN+rVV10", "program": "our DFT code", "energy_above_hull_meV_per_atom": 23, "magnetic_order": "none"}, "notes_on_the_results": {"notes": ["The supercell has 72 atoms, and its images lie 12.1 Å apart. In that cell, at one mean-value k-point, away from Γ, VASP relaxed four starting distortions with PBEsol, in which none bound the electron, and then the likeliest of them with r²SCAN+rVV10. In r²SCAN+rVV10, at that k-point, the undistorted cell's lowest empty orbital is 46% on Cd, 36% on S and 19% on Te, counting only what lies within spheres about the atoms, which would miss much of it if it is s-like.", "No self-trapped electron was found. From the likeliest starting structure it spread too far to count as localised in both functionals, even when the forces that it exerts on the atoms were artificially increased. So the trapping energy is given as 0. A large polaron, wider than the cell, isn't ruled out."]}, "run_times": {"this_property": ["Our DFT code, r²SCAN single point (24 atoms, 15 k-points): 34 s on 4 vCPUs (AMD EPYC).", "Our DFT code, r²SCAN single point (24 atoms, 75 k-points): 25 s on 16 vCPUs (AMD EPYC).", "Our DFT code, r²SCAN single point with band energies (24 atoms, 15 k-points, bands at 33 k-points): 31 s on 16 vCPUs (AMD EPYC).", "Our DFT code, r²SCAN single point with band energies (24 atoms, 15 k-points, bands at 4 k-points): 37 s on 4 vCPUs (AMD EPYC).", "Our DFT code, r²SCAN DFPT Γ-point phonons, permittivity and Born charges with their ground state (24 atoms, 48 k-points, further k-points of its own for the field's response): 7.0 min on 16 vCPUs (AMD EPYC)."]}}